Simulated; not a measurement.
{"molecule": "butyrolactone", "what": "How γ-butyrolactone ionises, takes up an electron and breaks into ions, in the gas", "formula": "C4H6O2", "smiles": "O=C1CCCO1", "about": "Each species is calculated as one molecule in vacuum, in its lowest form found. Molecules are chosen to fill series, and some have never been made.", "series": ["The ions of esters, in the gas", "Ions by the loss of H from esters, in the gas"], "method": {"program": "PySCF 2.15.1, with density fitting. Our own code converges most of its orbitals, by direct minimisation, moves the atoms, and does some of its sums in a faster order.", "structures": "Relaxed in ωB97X-D3(BJ) and def2-TZVP (def2-SVP on C and H past 12 atoms), with core potentials beyond Kr, and with diffuse s and p functions for an anion. Differences of its forces gave the harmonic vibrations. Hirshfeld's charges and spins rest on spherical, spin-restricted Hartree–Fock atoms in their ground configurations, with fractional fillings.", "search": "A neutral's shapes, conformers and spins were searched with the learned potential OrbMol-v2, and then with DFT. Each ion was relaxed in its likely spins, first in def2-SVP, from the neutral's structure, from forms that the potential proposed and, with up to 8 atoms, from stretched and bent ones. It's the lowest form that any start reached, even if its bonds changed. Other isomers weren't searched for, and may lie lower.", "energies": "Differences of single points on those structures, with all electrons and scalar relativity (X2C), in x2c-TZVPPall with diffuse s, p and d functions (on H, x2c-TZVPall with a diffuse s). Each electronic state is the lowest found in ωB97X-D3(BJ), and the other methods start from it. Open shells are unrestricted, and so is a singlet where that was found to lower it. The main method is ωB97M-V, whose VV10 term is added after convergence, and B2GP-PLYP is a double hybrid. Each species has the spin that is lowest in ωB97M-V, unless all three other functionals put another lower. PBE0, and r²SCAN more so, tend to spread a hole or an extra electron too widely, which makes such ions too stable. An anion counts only if it holds its electron, in ωB97M-V and at its own structure, since the energy of one that doesn't depends on the basis.", "CCSD(T)": "On BHandHLYP's determinant of the same state, in x2c-QZVPPall with diffuse s to f functions (on H, x2c-TZVPPall with diffuse s and p). The empty orbitals are cut to the natural ones with fillings over about 10⁻⁴, and MP2 adds the rest. The valence is correlated, with the outer core of groups 1 to 12 and the filled d shell of groups 13 and 14. It isn't extrapolated to a complete basis.", "shared_terms": "Every method's value includes the same spin–orbit shift, from two-component X2C with Boettger's screening, in a split-valence basis, with 30% exact and 70% non-collinear Slater exchange, whose spin part is scaled where a transition metal's spin would otherwise change. In tests that scaling itself lowered a state by up to 0.14 eV (2% of an ionisation energy), and which states had it isn't recorded. The shift can also miss much of a degenerate level's lowering, which matters most in small radicals of heavy metals. Adiabatic values and thresholds are for 0 K, with the same unscaled zero-point energies. Vertical ones have none. An affinity is positive where the anion lies below the neutral."}, "checks_against_measurements": ["On 58 measured vertical ionisation energies of main-group molecules (all closed-shell, and mostly halides, hydrides and organics), ωB97M-V is off by a mean of 0.14 eV (1.3%), which passes the limit of 3% that was set beforehand, as do its trends. Its mean signed error is -0.7%, and its largest is 0.64 eV. Its differences between related molecules are 8% off, and 123 of the 123 that are clearly not zero have the right sign. The other methods' mean errors are PBE0-D3(BJ) 2.6% on 58, r²SCAN-D4 3.9% on 58, B2GP-PLYP-D3(BJ) 1.5% on 58, CCSD(T) 0.8% on 57.", "On 34 measured adiabatic ionisation energies of main-group molecules (mostly small hydrides, halides and alkyls, and none of Ga, In, Sn or Zn), ωB97M-V is off by a mean of 0.16 eV (1.6%), which passes the limit of 3% that was set beforehand, as do its trends. Its mean signed error is -1.5%, and its largest is 0.49 eV. Its differences between related molecules are 6% off, and 62 of the 63 that are clearly not zero have the right sign. The other methods' mean errors are PBE0-D3(BJ) 2.0% on 52, r²SCAN-D4 2.6% on 52, B2GP-PLYP-D3(BJ) 1.4% on 52, CCSD(T) 0.7% on 52. Cases that ωB97M-V was probably fitted to don't count for it.", "On 16 measured thresholds of dissociative ionisation (of halomethanes, three hydrides and three carbonyls), ωB97M-V is off by a mean of 0.25 eV (2.1%), which passes the limit of 3% that was set beforehand, as do its trends. Its mean signed error is -2.1%, and its largest is 0.86 eV. Its differences between related molecules are 8% off, and 20 of the 21 that are clearly not zero have the right sign. The other methods' mean errors are PBE0-D3(BJ) 0.8% on 16, r²SCAN-D4 2.1% on 16, B2GP-PLYP-D3(BJ) 4.0% on 16, CCSD(T) 1.0% on 14.", "Vertical affinities and the other thresholds have no check of their own."], "check_of_the_search": "120 of these molecules, of up to 25 atoms, were drawn at random and calculated again from other starts, with twice the search. Of 63 main-group ones, 59 kept their ionisation energies and adiabatic affinity within 0.05 eV (about 0.5% of an ionisation energy), and in 1 a value changed by over 0.2 eV or only one search found the ion. Of 57 with a transition metal, 54 kept their ionisation energies and adiabatic affinity within 0.05 eV (about 0.5% of an ionisation energy), and in none a value changed by over 0.2 eV or only one search found the ion.", "check_in_a_second_code": "Psi4 1.11 repeated ωB97M-V's single points for 56 small molecules drawn at random, from its own first guess and with no search for the electronic state. Of 99 adiabatic ionisation energies and affinities, 88 agree within 0.02 eV (about 0.2% of an ionisation energy, or 1% of an affinity), and 9 differ by over 0.1 eV. In 8 of those Psi4's total energies are the higher, as they would be if it stopped in a higher state. The median difference is 0.3 meV. ", "ionisation": {"vertical_ionisation_energy": {"eV": {"ωB97M-V": 10.26, "PBE0-D3(BJ)": 10.1, "r²SCAN-D4": 9.96, "B2GP-PLYP-D3(BJ)": 10.36, "CCSD(T)": 10.39}, "agreement": "They agree on its sign, and span 0.43 eV (4% of ωB97M-V's).", "of_which_eV": {"spin–orbit": 0.0}}, "adiabatic_ionisation_energy": {"eV": {"ωB97M-V": 9.9, "PBE0-D3(BJ)": 9.77, "r²SCAN-D4": 9.66, "B2GP-PLYP-D3(BJ)": 9.99, "CCSD(T)": 10.03}, "agreement": "They agree on its sign, and span 0.37 eV (4% of ωB97M-V's).", "of_which_eV": {"zero-point": -0.04, "spin–orbit": 0.0}}, "the_ion's_relaxation_from_the_neutral's_structure_in_ωB97M-V_eV": -0.31, "the_orbital_that_is_emptied_in_ωB97M-V": {"percent_on": {"O 2p": 80, "C 2p": 15}, "rms_radius_Å": 1.5, "without_that_electron_it_is_a": "doublet"}}, "attachment": {"notes": ["At the neutral's structure, butyrolactone⁻ isn't bound in these calculations, so no vertical affinity is given.", "No form of butyrolactone⁻ was found that holds its electron and lies less than 1 eV above butyrolactone, in ωB97X-D3(BJ) and without zero-point energy.", "With its dipole of 4.7 D in ωB97M-V, the neutral may hold an electron very weakly at its own structure, farther out than these bases reach."]}, "breaking": {"a_threshold_is": "The least energy that an electron has to bring, for two parts at rest in their lowest forms. An ion can appear later than that, since no barrier or rate of breaking is calculated, and attachment happens only at the molecule's resonances, which aren't calculated either. A negative threshold means that the step gives out energy. To break a bond into neutrals or an ion pair, an electron usually has to excite the molecule first, which can take several eV more than the energy given. Only the breaks that are listed were calculated, and another, such as one within a ligand or the loss of H2 or HX, may need less.", "breaks": [{"parts": [{"species": "C4H5O2 (SMILES O=C1[CH]CCO1)", "spins": {"C4H5O2 (SMILES O=C1[CH]CCO1)": "doublet", "C4H5O2⁺ (from the SMILES O=C1[CH]CCO1)": "singlet", "C4H5O2⁻ (from the SMILES O=C1[CH]CCO1)": "singlet"}, "in_ωB97M-V_eV": {"adiabatic ionisation energy, to C4H5O2⁺ (from the SMILES O=C1[CH]CCO1) (rearranged)": 8.38, "adiabatic electron affinity": 1.63}, "notes": ["C4H5O2⁺ (from the SMILES O=C1[CH]CCO1) has 1 stretched or broken C–H bond (2.02 Å) and 1 new C–H contact at a bonding distance (1.12 Å).", "In the search's def2-SVP, the lowest form with the neutral's bonds is a singlet 0.5 eV higher, which may not be a minimum."]}, {"species": "H", "name": "hydrogen atom", "spins": {"H": "doublet", "H⁺": "singlet", "H⁻": "singlet"}, "in_ωB97M-V_eV": {"adiabatic ionisation energy": 13.45, "adiabatic electron affinity": 0.76}}], "thresholds": [{"bond dissociation energy at 0 K": "butyrolactone → C4H5O2 (SMILES O=C1[CH]CCO1) + H", "eV": {"ωB97M-V": 4.01, "PBE0-D3(BJ)": 3.84, "r²SCAN-D4": 3.75, "B2GP-PLYP-D3(BJ)": 3.95, "CCSD(T)": 4.05}, "agreement": "They agree on its sign, and span 0.30 eV (7% of ωB97M-V's).", "of_which_eV": {"zero-point": -0.39, "spin–orbit": 0.0}}, {"dissociative ionisation": "e⁻ + butyrolactone → C4H5O2⁺ (from the SMILES O=C1[CH]CCO1) (rearranged) + H + 2 e⁻", "eV": {"ωB97M-V": 12.39, "PBE0-D3(BJ)": 12.32, "r²SCAN-D4": 12.24, "B2GP-PLYP-D3(BJ)": 12.43, "CCSD(T)": 12.59}, "agreement": "They agree on its sign, and span 0.35 eV (3% of ωB97M-V's).", "of_which_eV": {"zero-point": -0.47, "spin–orbit": 0.0}, "dissociation_energy_of_butyrolactone⁺_into_these_in_ωB97M-V_eV": 2.48}, {"dissociative ionisation": "e⁻ + butyrolactone → C4H5O2 (SMILES O=C1[CH]CCO1) + H⁺ + 2 e⁻", "eV": {"ωB97M-V": 17.46, "PBE0-D3(BJ)": 17.48, "r²SCAN-D4": 17.36, "B2GP-PLYP-D3(BJ)": 17.53, "CCSD(T)": 17.65}, "agreement": "They agree on its sign, and span 0.29 eV (2% of ωB97M-V's).", "of_which_eV": {"zero-point": -0.39, "spin–orbit": 0.0}, "dissociation_energy_of_butyrolactone⁺_into_these_in_ωB97M-V_eV": 7.56}, {"dissociative attachment": "e⁻ + butyrolactone → C4H5O2⁻ (from the SMILES O=C1[CH]CCO1) + H", "eV": {"ωB97M-V": 2.38, "PBE0-D3(BJ)": 2.33, "r²SCAN-D4": 2.29, "B2GP-PLYP-D3(BJ)": 2.34, "CCSD(T)": 2.37}, "agreement": "They agree on its sign, and span 0.09 eV (4% of ωB97M-V's).", "of_which_eV": {"zero-point": -0.42, "spin–orbit": 0.0}}, {"dissociative attachment": "e⁻ + butyrolactone → C4H5O2 (SMILES O=C1[CH]CCO1) + H⁻", "eV": {"ωB97M-V": 3.25, "PBE0-D3(BJ)": 3.26, "r²SCAN-D4": 3.08, "B2GP-PLYP-D3(BJ)": 3.44, "CCSD(T)": 3.33}, "agreement": "They agree on its sign, and span 0.36 eV (11% of ωB97M-V's).", "of_which_eV": {"zero-point": -0.39, "spin–orbit": 0.0}}, {"ion pair": "e⁻ + butyrolactone → C4H5O2⁺ (from the SMILES O=C1[CH]CCO1) (rearranged) + H⁻ + e⁻", "eV": {"ωB97M-V": 11.62, "PBE0-D3(BJ)": 11.73, "r²SCAN-D4": 11.56, "B2GP-PLYP-D3(BJ)": 11.92, "CCSD(T)": 11.87}, "agreement": "They agree on its sign, and span 0.36 eV (3% of ωB97M-V's).", "of_which_eV": {"zero-point": -0.47, "spin–orbit": 0.0}}]}], "notes": ["In ωB97M-V the lowest dissociative ionisation here is e⁻ + butyrolactone → C4H5O2⁺ (from the SMILES O=C1[CH]CCO1) (rearranged) + H + 2 e⁻, at 12.39 eV. It's the lowest in the other methods too.", "Of the thresholds given, the lowest whose ion keeps its own bonds is e⁻ + butyrolactone → C4H5O2 (SMILES O=C1[CH]CCO1) + H⁺ + 2 e⁻, at 17.46 eV.", "In ωB97M-V the lowest dissociative attachment here is e⁻ + butyrolactone → C4H5O2⁻ (from the SMILES O=C1[CH]CCO1) + H, at 2.38 eV. It's the lowest in the other methods too."]}, "structures": [{"species": "butyrolactone", "spin": "singlet", "starts_relaxed": {"by the learned potential": 16, "by DFT": 1}, "in_ωB97X-D3(BJ)": {"parts": [{"part": "O", "count": 1, "distances_Å": {"C–O": 1.195}, "Hirshfeld_charge_e": -0.28}, {"part": "C", "count": 1, "distances_Å": {"C–C": 1.52}, "Hirshfeld_charge_e": 0.19}, {"part": "CH2", "count": 1, "distances_Å": {"C–H": [1.088, 1.094]}, "Hirshfeld_charge_e": 0.06}, {"part": "CH2", "count": 1, "distances_Å": {"C–C": 1.525, "C–H": [1.09, 1.092]}, "Hirshfeld_charge_e": 0.03}, {"part": "CH2", "count": 1, "distances_Å": {"C–C": 1.53, "C–H": [1.09, 1.094]}, "Hirshfeld_charge_e": 0.13}, {"part": "O", "count": 1, "distances_Å": {"C–O": [1.358, 1.437]}, "Hirshfeld_charge_e": -0.13}], "zero_point_energy_eV": 2.711, "atoms_Å": "O 0.000 0.000 0.000; C -1.141 -0.345 0.077; C -1.729 -1.726 -0.163; C -3.108 -1.641 0.483; C -3.415 -0.147 0.361; O -2.140 0.514 0.406; H -1.790 -1.873 -1.246; H -1.069 -2.490 0.243; H -3.052 -1.927 1.536; H -3.863 -2.259 -0.002; H -4.021 0.248 1.176; H -3.895 0.094 -0.592"}}, {"species": "butyrolactone⁺", "spin": "doublet", "⟨S²⟩_in_ωB97M-V": 0.76, "starts_relaxed": {"by the learned potential": 34, "by DFT": 2}, "in_ωB97X-D3(BJ)": {"parts": [{"part": "O", "count": 1, "distances_Å": {"C–O": 1.244}, "Hirshfeld_charge_e": 0.1, "Hirshfeld_spin": 0.79}, {"part": "C", "count": 1, "distances_Å": {"C–C": 1.523}, "Hirshfeld_charge_e": 0.29, "Hirshfeld_spin": 0.05}, {"part": "CH2", "count": 1, "distances_Å": {"C–H": [1.089, 1.096]}, "Hirshfeld_charge_e": 0.21, "Hirshfeld_spin": 0.09}, {"part": "CH2", "count": 1, "distances_Å": {"C–C": 1.541, "C–H": [1.09, 1.091]}, "Hirshfeld_charge_e": 0.15, "Hirshfeld_spin": 0.04}, {"part": "CH2", "count": 1, "distances_Å": {"C–C": 1.522, "C–H": [1.087, 1.089]}, "Hirshfeld_charge_e": 0.27, "Hirshfeld_spin": 0.0}, {"part": "O", "count": 1, "distances_Å": {"C–O": [1.269, 1.503]}, "Hirshfeld_charge_e": -0.02, "Hirshfeld_spin": 0.03}], "zero_point_energy_eV": 2.668, "atoms_Å": "O 0.000 0.000 0.000; C -1.212 -0.268 0.085; C -1.707 -1.687 -0.167; C -3.096 -1.579 0.490; C -3.451 -0.105 0.357; O -2.113 0.580 0.367; H -1.736 -1.804 -1.255; H -1.038 -2.437 0.254; H -3.043 -1.874 1.538; H -3.815 -2.219 -0.023; H -3.997 0.326 1.192; H -3.908 0.171 -0.592"}}], "run_times": ["search over shapes, conformers and spins, with the learned potential OrbMol-v2, 2 runs (11 to 12 atoms): 20 to 22 s each on 4 vCPUs (AMD EPYC).", "ωB97X-D3(BJ) relaxations of a neutral species, with its vibrations, and its single points in four functionals and with spin–orbit coupling, and its ions at that structure, its Hartree–Fock orbitals and its dipole in small fields, in PySCF, 3 runs (1 to 12 atoms): 6 to 1,019 s each on 4 vCPUs (AMD EPYC).", "CCSD(T) in a quadruple-zeta basis, in PySCF, 9 runs (11 to 12 atoms): 124 to 726 s each on 16 vCPUs (AMD EPYC, Intel Xeon).", "search over the ions' shapes, conformers and spins, with the learned potential OrbMol-v2, 2 runs (11 to 12 atoms): 52 to 96 s each on 4 vCPUs (AMD EPYC).", "ωB97X-D3(BJ) relaxations of a cation, with its vibrations, and its single points in four functionals and with spin–orbit coupling, in PySCF, 3 runs (1 to 12 atoms): 4 to 1,069 s each on 4 vCPUs (AMD EPYC).", "ωB97X-D3(BJ) relaxations of an anion, in PySCF (12 atoms): 193 s on 4 vCPUs (AMD EPYC).", "ωB97X-D3(BJ) relaxations of an anion, with its vibrations, and its single points in four functionals and with spin–orbit coupling, in PySCF, 2 runs (1 to 11 atoms): 4 to 773 s each on 4 vCPUs (AMD EPYC, Intel Xeon).", "CCSD(T) in a quadruple-zeta basis, in PySCF, 3 runs (1 atoms): 4 s each on 4 vCPUs (AMD EPYC)."]}